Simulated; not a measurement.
{"formula": "SrYCuSi3", "space_group": "Fmmm", "property": "relaxed structure and formation energy", "method": {"name": "r²SCAN", "program": "dft", "known_error": "On alloys and other crystals with few anions or none in our tests, it missed measured formation enthalpies by 0.05 eV per atom and volumes by 1.5% on average. Its competing phases and elements may have used any of our builds. Put on one zero, their energies agreed within 0.13 meV per atom in nine of ten, but about one magnetic run in fifty ended in another state."}, "notes": ["A learned potential took the relaxation's first steps, and DFT finished it. No distortion of lower symmetry was looked for, except any that an order of spins or orbitals brings, so the crystal may be unstable against one.", "The hull is built from a list of measured and predicted phases of these elements, in the same method. Most of those were relaxed by a learned potential and then loosely by DFT, which in a few left the potential's cell as it was.", "In our tests the cohesive energies of 22 transition metals missed by 0.4 eV per atom on average, and a compound carries its elements' errors in proportion.", "The states at the Fermi level are averaged over about 0.1 eV.", "A label such as Si1 counts that element's sites, in the structure's order.", "Our list of phases has no other structure of this formula, so none was compared."], "values": {"formation_energy_eV_per_atom": -0.624, "energy_above_hull_meV_per_atom": 51, "cohesive_energy_eV_per_atom": 4.59, "band_gap_eV": 0.0, "states_at_fermi_level_per_eV_per_atom": 0.39, "unenhanced_sommerfeld_coefficient_mJ_per_K2_per_mol_of_atoms": 0.92, "density_g_per_cm3": 4.39, "volume_Å3_per_atom": 20.44, "magnetic_order": "none", "dimensions_of_bonding": 3, "is_polar": false, "nearest_neighbours_Å": {"Cu–Si": 2.28, "Si–Si": 2.32, "Y–Si": 3.11, "Sr–Cu": 3.18}, "neighbours": {"Sr": "4 Cu at 3.18 Å and 8 Si (4 at 3.19 and 4 at 3.21 Å)", "Y": "10 Si (2 at 3.11, 4 at 3.15 and 4 at 3.19 Å) and 2 Cu at 3.24 Å", "Cu": "3 Si (2 at 2.28 and 1 at 2.40 Å), 4 Sr at 3.18 Å and 2 Y at 3.24 Å", "Si1": "2 Si at 2.38 Å, 1 Cu at 2.40 Å, 2 Y at 3.11 Å and 4 Sr at 3.19 Å", "Si2": "1 Cu at 2.28 Å, 2 Si at 2.32 and 2.38 Å, 4 Y (2 at 3.15 and 2 at 3.19 Å) and 2 Sr at 3.21 Å"}, "lowest_mixture_of_other_formulas": [{"formula": "Sr2CuSi3", "space_group": "Fmmm", "share_of_atoms": 0.5, "formation_energy_eV_per_atom": -0.549, "structure_is_from": "OQMD"}, {"formula": "Y2CuSi3", "space_group": "Fmmm", "share_of_atoms": 0.5, "formation_energy_eV_per_atom": -0.8, "structure_is_from": "OQMD"}], "energy_above_that_mixture_meV_per_atom": 51}, "structure": {"cell": {"a": 8.047, "b": 8.622, "c": 14.138}, "sites": [["Sr", "8f", 0.25, 0.25, 0.25], ["Y", "8h", 0, 0.2406, 0], ["Cu", "8i", 0, 0, 0.334], ["Si", "8i", 0, 0, 0.164], ["Si", "16n", 0.2423, 0, 0.4179]], "relaxed_in": "r²SCAN", "before_relaxation": {"source": "a calculated one from the Open Quantum Materials Database", "space_group": "Fmmm", "cell": {"a": 8.085, "b": 8.56, "c": 14.212}, "sites": [["Sr", "8f", 0.25, 0.25, 0.25], ["Y", "8h", 0, 0.2404, 0], ["Cu", "8i", 0, 0, 0.3343], ["Si", "8i", 0, 0, 0.1641], ["Si", "16n", 0.2438, 0, 0.4182]]}}, "notes_on_the_results": {"notes": ["The formation energy is relative to fcc Sr (ferromagnetic in r²SCAN, unlike the real metal; the moments lower that metal by about 8 meV per Sr atom), hcp Y (ferromagnetic in r²SCAN, unlike the real metal; the moments lower that metal by about 40 meV per Y atom), fcc Cu and diamond Si.", "No lower state came from starting with parallel or opposed spins."]}, "run_times": {"relaxation_and_ground_state": ["The learned potential PET-MAD, first guess at the structure, which DFT may not use (12 atoms): 12 s on 4 vCPUs (AMD EPYC).", "r²SCAN single point, 6 runs (12 atoms): from 12 s (144 k-points, light settings) to 26 s (144 k-points, spin-polarised, light settings) on 4 vCPUs (AMD EPYC), summing to 1.7 min.", "r²SCAN single point, 5 runs: from 7 s (12 atoms, 360 k-points) to 15 s (24 atoms, 72 k-points, spin-polarised, light settings) on 16 vCPUs (AMD EPYC), summing to 63 s.", "r²SCAN relaxation (12 atoms, 189 k-points, 5 steps): 11 s on 16 vCPUs (AMD EPYC).", "r²SCAN single point with band energies (12 atoms, 192 k-points, bands at 160 k-points): 15 s on 16 vCPUs (AMD EPYC).", "Together these used 31 vCPU-minutes."]}}